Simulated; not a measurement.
{"material": "amorphous SiO₂/largely crystalline HfO₂ with an oxide layer of 50% Nb and 50% Sn", "family": "dipole layers between amorphous silica and largely crystalline hafnia", "design": {"dopant": "Sn", "codopant": "Nb", "share": 50}, "added_cations_1e14_per_cm2": {"Nb": 3.63, "Sn": 3.63}, "method": "Learned potentials made this structure. NEP89 quenched the two films, and PET-MAD relaxed them, and then, with every mass set to 25 u, melted the middle of the stack at 5000 K, held it at 3200 K for 4.5 ps, cooled it to 1400 K in 9 ps and then to 100 K, and relaxed it. r²SCAN at 500 eV (PAW, Γ point, dipole correction) then relaxed it for up to 12 steps, towards 0.12 eV/Å. Atoms tagged 0 stayed where the potentials put them, and those tagged 2 moved as one body. The undoped stacks' and crystalline oxides' values were calculated beforehand in the DFT code, with the same PAW files. A threshold shift is the vacuum step of a blank, which is the same stack with a layer of HfO₂, less this stack's.", "check_against_measurements": "This method missed its check: for six elements, differences between mean shifts were 0.32 V off, where 0.25 was allowed and predicting no change gives 0.44. That supports a large change's direction, and not its size. The other quantities are unchecked. No measured shift was compared for Nb. No measured shift was compared for Sn.", "limits": "There is no silicon channel, gate metal or fixed charge, and the layer was put at the interface by hand. The potentials have no explicit long-range electrostatics. PET-MAD's energies favour large dipoles more than r²SCAN's do, so it probably exaggerates differences between layers. The slab's free faces can set its gap. The melt's height is fixed by an assumed volume for each oxide, which the added thickness mostly repeats.", "note": "This is one small glass. Its step scatters from glass to glass by 0.6 to 1.2 V, depending on the layer, so only the mean of many is a prediction. A state's shares are as the DFT code divides it among the atoms, and another division would give other shares.", "zero_of_the_shifts": "The blank only adds HfO₂ to HfO₂, which should shift nothing, yet its vacuum step lies 0.26 ± 0.05 V from that of the stack with no layer, for an unknown cause. So the zero of these shifts is unsure by about that much, and those from the blank were mostly more negative than the measured ones. This layer's mean shift is negative from the blank and positive from the stack with no layer, so the calculation doesn't show which way it moves a threshold.", "threshold_shift_of_all_cells_V": {"mean": -0.095, "standard_error": 0.073, "cells": 119, "mean_from_the_stack_with_no_layer": 0.182}, "r2SCAN": {"vacuum_step_hafnia_less_silica_eV": -2.115, "slab_gap_eV": 3.238, "highest_filled_state_shares": {"O": 0.96, "Si": 0.03, "Hf": 0.0, "Nb": 0.0, "Sn": 0.01}, "lowest_empty_state_shares": {"O": 0.53, "Si": 0.03, "Hf": 0.02, "Nb": 0.02, "Sn": 0.4}, "threshold_shift_V": 1.567, "largest_force_left_eV_per_angstrom": 0.059, "dopants": {"Nb": {"effective_coordination_number": 4.12, "oxygen_bond_angstrom": 1.881, "share_of_its_oxygens_on_Si": 0.18, "share_of_its_oxygens_on_Hf": 0.53}, "Sn": {"effective_coordination_number": 5.08, "oxygen_bond_angstrom": 2.039, "share_of_its_oxygens_on_Si": 0.38, "share_of_its_oxygens_on_Hf": 0.44}}, "Si_O_Si_bridges": 43, "oxygens_on_one_Si": 10, "O_O_bonds": 0}, "structure_from_the_learned_potentials": {"cell_angstrom": [10.5, 10.5, 30.0], "elements": "O O Si Si O O O O O Si O O O Si Si Si O O Si O Si O O Si O Si O Si O O O O O O O Si Si O Si O Si Si Si O O O Si Si O Si O O O O Si O O Si O O O O O O Si O O O O O Si O Hf O O O O Hf Hf Hf O O O O O Hf O Hf O Hf O O O O Hf Hf O O Hf O O O Hf Hf Hf O O O O Hf O O Hf O O Hf Hf O O O O O O O O Hf O Hf O O O O Hf O O O Hf Hf O Hf O O Hf O Nb Sn Nb O O Nb O O Sn O Nb O O O O O O O Sn O Sn O O O O O", "tags": "01011100010100111110101100111011011000000010000101000001101110110101001122121222111121212111222212121112122211222112112212211112111212212221121211111111111111111111111111", "positions_angstrom": [[4.548, 9.423, 6.512], [9.907, 3.529, 9.551], [1.286, 8.733, 9.121], [0.611, 2.52, 9.976], [3.982, 2.471, 15.36], [3.718, 1.291, 10.85], [8.358, 1.677, 8.682], [8.595, 7.397, 7.975], [8.01, 4.345, 7.787], [4.376, 5.596, 10.415], [7.079, 8.586, 6.022], [0.181, 1.491, 11.142], [4.397, 6.359, 8.899], [4.321, 5.8, 7.402], [7.87, 7.008, 15.291], [3.656, 0.295, 12.131], [8.976, 8.711, 10.265], [4.965, 0.756, 12.969], [9.32, 5.898, 11.872], [0.946, 1.65, 8.664], [9.356, 7.365, 9.409], [2.76, 8.645, 8.433], [6.372, 1.225, 10.163], [3.28, 8.168, 13.206], [8.089, 6.135, 5.796], [7.242, 4.876, 6.443], [7.575, 9.728, 12.276], [3.532, 2.659, 10.021], [3.779, 9.149, 11.987], [6.336, 0.711, 5.54], [7.408, 7.211, 16.842], [2.911, 5.884, 11.035], [6.229, 2.314, 7.579], [6.856, 6.948, 14.029], [1.945, 7.292, 12.925], [0.662, 1.818, 7.053], [0.393, 9.435, 6.446], [3.767, 2.085, 8.514], [6.037, 2.273, 5.982], [2.039, 2.406, 6.477], [8.977, 3.139, 8.251], [6.831, 1.205, 8.58], [0.836, 0.095, 11.668], [0.237, 0.528, 6.147], [6.647, 10.227, 7.959], [4.456, 2.57, 5.841], [3.451, 2.866, 7.096], [8.919, 8.908, 11.899], [1.895, 8.942, 6.004], [1.927, 5.768, 12.329], [9.952, 2.892, 6.968], [6.951, 3.549, 5.47], [3.434, 4.455, 7.379], [9.718, 8.455, 5.853], [8.378, 7.651, 6.388], [4.51, 3.954, 10.258], [2.026, 3.239, 10.318], [3.227, 8.516, 6.859], [10.181, 9.787, 12.437], [0.386, 5.452, 11.984], [2.101, 0.477, 12.623], [3.613, 6.975, 6.532], [4.378, 7.063, 13.629], [5.516, 6.094, 11.52], [6.135, 9.835, 6.462], [8.92, 6.076, 10.289], [0.512, 7.299, 9.297], [9.08, 7.399, 12.493], [0.296, 9.447, 8.059], [5.799, 5.492, 6.836], [5.649, 6.18, 13.189], [1.374, 9.642, 10.451], [1.453, 0.16, 23.0], [5.288, 8.914, 22.521], [1.05, 5.35, 18.711], [0.084, 0.164, 24.473], [2.083, 3.358, 17.225], [9.29, 1.91, 24.1], [1.452, 7.16, 22.999], [9.29, 8.908, 24.103], [3.53, 5.725, 19.326], [8.418, 4.786, 12.587], [1.55, 1.898, 19.149], [9.694, 1.288, 18.475], [5.333, 7.163, 24.479], [7.53, 7.128, 18.883], [8.145, 0.16, 24.529], [5.215, 5.223, 20.398], [2.565, 1.91, 22.716], [10.231, 5.38, 20.35], [3.959, 3.536, 20.671], [9.015, 8.726, 18.699], [0.085, 7.163, 24.474], [8.144, 3.661, 24.527], [4.037, 8.909, 24.104], [6.701, 7.16, 23.005], [6.533, 5.196, 18.818], [0.037, 5.416, 22.516], [2.425, 10.45, 19.333], [7.813, 1.91, 22.717], [1.052, 8.997, 18.948], [9.165, 0.085, 20.586], [0.705, 1.811, 17.06], [1.452, 3.66, 22.999], [5.228, 9.116, 20.417], [8.144, 7.159, 24.53], [5.333, 0.162, 24.478], [7.814, 5.411, 22.716], [3.451, 8.568, 19.705], [5.417, 2.08, 20.29], [7.815, 8.91, 22.717], [5.333, 3.662, 24.479], [4.037, 5.41, 24.105], [6.896, 3.556, 16.268], [1.158, 3.77, 20.831], [4.038, 1.909, 24.106], [7.911, 0.12, 18.922], [6.11, 7.132, 20.687], [0.038, 8.915, 22.517], [5.287, 5.415, 22.522], [1.091, 7.093, 20.751], [0.084, 3.662, 24.472], [2.892, 3.661, 24.527], [6.514, 8.985, 18.929], [3.99, 4.886, 16.227], [10.372, 1.834, 20.36], [6.498, 3.688, 20.941], [6.702, 0.159, 23.006], [6.517, 0.263, 20.829], [9.209, 3.55, 20.045], [2.991, 9.152, 14.456], [2.893, 0.16, 24.528], [2.121, 7.222, 18.716], [0.037, 1.915, 22.514], [2.566, 8.911, 22.713], [1.192, 0.122, 20.933], [9.289, 5.41, 24.101], [6.701, 3.661, 23.005], [5.286, 1.916, 22.521], [2.547, 3.837, 19.182], [6.998, 2.005, 18.831], [2.892, 7.16, 24.526], [10.192, 8.771, 20.436], [2.565, 5.411, 22.715], [9.577, 9.073, 16.674], [7.576, 3.989, 14.2], [3.432, 9.534, 16.253], [3.082, 7.92, 17.134], [8.986, 5.578, 18.445], [2.341, 3.848, 15.122], [4.508, 2.9, 18.377], [2.524, 0.407, 17.338], [6.732, 0.993, 12.122], [8.147, 10.233, 16.955], [4.939, 3.409, 16.58], [5.106, 9.868, 16.436], [0.257, 10.392, 16.25], [9.728, 3.463, 17.068], [8.972, 8.203, 15.091], [0.224, 7.383, 17.16], [7.599, 2.157, 13.457], [2.503, 4.593, 13.335], [8.027, 3.689, 18.294], [4.14, 0.467, 20.174], [10.269, 5.454, 16.829], [8.659, 5.509, 15.313], [8.96, 7.04, 20.538], [5.752, 4.668, 13.794], [1.215, 5.27, 15.529], [1.126, 2.465, 15.113]]}, "structure_after_r2SCAN": {"cell_angstrom": [10.5, 10.5, 30.0], "elements": "O O Si Si O O O O O Si O O O Si Si Si O O Si O Si O O Si O Si O Si O O O O O O O Si Si O Si O Si Si Si O O O Si Si O Si O O O O Si O O Si O O O O O O Si O O O O O Si O Hf O O O O Hf Hf Hf O O O O O Hf O Hf O Hf O O O O Hf Hf O O Hf O O O Hf Hf Hf O O O O Hf O O Hf O O Hf Hf O O O O O O O O Hf O Hf O O O O Hf O O O Hf Hf O Hf O O Hf O Nb Sn Nb O O Nb O O Sn O Nb O O O O O O O Sn O Sn O O O O O", "tags": "01011100010100111110101100111011011000000010000101000001101110110101001122121222111121212111222212121112122211222112112212211112111212212221121211111111111111111111111111", "positions_angstrom": [[4.548, 9.423, 6.512], [9.9, 3.536, 9.548], [1.286, 8.733, 9.121], [0.566, 2.495, 9.977], [3.544, 2.56, 15.026], [3.748, 1.262, 10.82], [8.358, 1.677, 8.682], [8.595, 7.397, 7.975], [8.01, 4.345, 7.787], [4.235, 5.562, 10.33], [7.079, 8.586, 6.022], [0.062, 1.464, 11.114], [4.397, 6.359, 8.899], [4.321, 5.8, 7.402], [7.485, 7.123, 14.993], [3.577, 0.238, 12.055], [8.982, 8.722, 10.244], [4.883, 0.588, 12.955], [9.152, 5.858, 11.747], [0.946, 1.65, 8.664], [9.354, 7.381, 9.385], [2.76, 8.645, 8.433], [6.35, 1.233, 10.151], [3.016, 8.133, 12.994], [8.089, 6.135, 5.796], [7.242, 4.876, 6.443], [7.526, 9.676, 12.242], [3.494, 2.628, 10.017], [3.638, 9.099, 11.828], [6.336, 0.711, 5.54], [6.871, 7.333, 16.466], [2.717, 5.85, 10.795], [6.229, 2.314, 7.579], [6.541, 7.084, 13.701], [1.685, 7.303, 12.606], [0.662, 1.818, 7.053], [0.393, 9.435, 6.446], [3.767, 2.085, 8.514], [6.037, 2.273, 5.982], [2.039, 2.406, 6.477], [8.977, 3.139, 8.251], [6.831, 1.205, 8.58], [0.753, 0.091, 11.641], [0.237, 0.528, 6.147], [6.647, 10.227, 7.959], [4.456, 2.57, 5.841], [3.451, 2.866, 7.096], [8.88, 8.872, 11.871], [1.895, 8.942, 6.004], [1.715, 5.762, 12.063], [9.952, 2.892, 6.968], [6.951, 3.549, 5.47], [3.434, 4.455, 7.379], [9.718, 8.455, 5.853], [8.378, 7.651, 6.388], [4.445, 3.934, 10.26], [1.989, 3.166, 10.37], [3.227, 8.516, 6.859], [10.139, 9.744, 12.434], [0.191, 5.344, 11.807], [2.039, 0.525, 12.543], [3.613, 6.975, 6.532], [4.025, 6.993, 13.522], [5.305, 6.125, 11.429], [6.135, 9.835, 6.462], [8.8, 6.088, 10.18], [0.512, 7.299, 9.297], [8.997, 7.341, 12.424], [0.296, 9.447, 8.059], [5.799, 5.492, 6.836], [5.338, 6.199, 13.056], [1.331, 9.659, 10.436], [0.848, 0.292, 22.552], [4.683, 9.046, 22.072], [0.534, 5.446, 18.295], [-0.52, 0.296, 24.024], [1.582, 3.47, 16.827], [8.686, 2.042, 23.652], [0.848, 7.292, 22.55], [8.686, 9.04, 23.654], [2.982, 5.856, 18.89], [8.192, 4.765, 12.414], [0.979, 2.037, 18.742], [9.158, 1.381, 18.032], [4.728, 7.295, 24.031], [6.988, 7.248, 18.487], [7.54, 0.292, 24.08], [4.653, 5.355, 19.948], [1.96, 2.042, 22.268], [9.681, 5.519, 19.917], [3.398, 3.661, 20.247], [8.483, 8.825, 18.272], [-0.519, 7.295, 24.025], [7.54, 3.792, 24.079], [3.433, 9.04, 23.656], [6.097, 7.292, 22.557], [6.016, 5.326, 18.401], [-0.567, 5.548, 22.067], [1.858, 10.596, 18.919], [7.208, 2.042, 22.268], [0.469, 9.179, 18.468], [8.566, 0.21, 20.13], [0.187, 1.934, 16.633], [0.848, 3.792, 22.551], [4.655, 9.252, 19.976], [7.54, 7.291, 24.081], [4.729, 0.294, 24.029], [7.209, 5.543, 22.268], [2.825, 8.722, 19.401], [4.877, 2.208, 19.833], [7.211, 9.041, 22.268], [4.729, 3.794, 24.031], [3.432, 5.541, 23.657], [6.519, 3.656, 15.996], [0.585, 3.909, 20.407], [3.433, 2.041, 23.658], [7.343, 0.227, 18.433], [5.532, 7.259, 20.254], [-0.566, 9.046, 22.068], [4.682, 5.547, 22.073], [0.52, 7.234, 20.284], [-0.52, 3.793, 24.023], [2.288, 3.793, 24.079], [5.975, 9.093, 18.51], [3.514, 5.005, 15.867], [9.786, 1.95, 19.916], [5.931, 3.818, 20.496], [6.098, 0.291, 22.557], [5.934, 0.385, 20.4], [8.649, 3.676, 19.61], [2.682, 9.143, 14.2], [2.288, 0.292, 24.079], [1.581, 7.375, 18.286], [-0.567, 2.047, 22.066], [1.962, 9.042, 22.264], [0.593, 0.244, 20.492], [8.684, 5.542, 23.653], [6.097, 3.792, 22.557], [4.682, 2.047, 22.073], [2.009, 3.958, 18.777], [6.492, 2.12, 18.419], [2.287, 7.292, 24.078], [9.635, 8.924, 19.994], [1.96, 5.542, 22.266], [9.192, 9.214, 16.35], [7.328, 4.008, 14.009], [3.058, 9.752, 15.938], [2.711, 8.168, 16.861], [8.486, 5.713, 18.034], [1.889, 3.899, 14.788], [4.024, 3.076, 17.964], [2.038, 0.585, 16.952], [6.624, 0.896, 12.082], [7.699, 10.324, 16.494], [4.515, 3.565, 16.175], [4.699, 10.181, 16.219], [-0.168, 10.523, 15.834], [9.252, 3.574, 16.672], [8.617, 8.283, 14.818], [-0.141, 7.461, 16.815], [7.389, 2.16, 13.371], [2.322, 4.625, 13.078], [7.513, 3.828, 17.873], [3.606, 0.606, 19.665], [9.856, 5.547, 16.459], [8.265, 5.637, 15.056], [8.4, 7.176, 20.129], [5.491, 4.713, 13.716], [0.724, 5.333, 15.08], [0.645, 2.534, 14.705]]}, "run_times": ["melt and quench of 2 cells with the learned potential PET-MAD, 64 runs (170 atoms): 2,131 to 8,545 s each on 4 vCPUs (AMD EPYC, Intel Xeon).", "r²SCAN relaxation, 128 runs (170 atoms): 104 to 881 s each on 16 vCPUs (AMD EPYC, Intel Xeon).", "HSE06 single point, 3 runs (170 atoms): 659 to 1,040 s each on 16 vCPUs (AMD EPYC, Intel Xeon)."]}